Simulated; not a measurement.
{"formula": "HfO2", "space_group": "Pbca", "property": "point defect", "of": {"defect": "F on O's site", "site": ["O", "8c", 0.1275, 0.7102, 0.3742]}, "method": {"name": "DD-RSH-CAM supercell at one k-point, with the atoms relaxed from where r²SCAN left them after a search in PBEsol, and corrected for its size, with r²SCAN's changes of energy in a larger supercell of 192 atoms", "program": "VASP 6.6.1, with our DFT code for the band gap and the permittivities, and pydefect 0.10.1 for the correction", "known_error": "Seventeen donors' levels were 0.19 eV from measured ones on average, but the six deeper than 0.1 eV were 0.4 off and the worst 1.7; those tests had no larger supercell and no relaxation in the hybrid."}, "notes": ["Only the nearest neighbours are listed, so longer bonds may be left out. An element's sites are numbered in the order in which the structure lists them.", "The remaining notes are on the crystal's structure and ground state.", "The measured crystal that matches it was made under high pressure, and may be only metastable at normal pressure.", "A real form can lie above another if it is made at high pressure or temperature. DFT can also misrank two forms, as r²SCAN puts rutile above anatase, and hcp Co above bcc.", "The gap in r²SCAN is typically 20 to 30% too narrow, by our tests."], "caution": "Some of these results are doubtful; see the notes after them.", "structure": {"cell": {"a": 5.063, "b": 10.012, "c": 5.23}, "sites": [["Hf", "8c", 0.2453, 0.1155, 0.0351], ["O", "8c", 0.0023, 0.0229, 0.7385], ["O", "8c", 0.1275, 0.7102, 0.3742]], "relaxed_in": "r²SCAN", "starting_structure": "a measured one from the Crystallography Open Database"}, "values": {"host_band_gap_eV": 7.0, "stable_charges": [1, -1], "further_charges_may_be_stable": true, "transition_levels": [{"charges": "+1/-1", "above_valence_band_eV": 6.38, "below_conduction_band_eV": 0.62}]}, "ground_state": {"method": "r²SCAN", "program": "our DFT code", "energy_above_hull_meV_per_atom": 15, "magnetic_order": "none"}, "notes_on_the_results": {"notes": ["Charges from +1 to −1 were calculated, in a supercell of 96 atoms whose images lie 10.5 Å apart. There, at one mean-value k-point, away from Γ, VASP relaxed 27 defect structures with PBEsol, and then, with r²SCAN, the best at each charge that the defect held. A relaxation stops, often at its first step in the second functional, once it is predicted to gain under 4 meV more in the first or 8 meV in the second, and that gain is counted. One that runs out of steps may have up to 50 meV left. The size correction (after Kumagai and Oba) uses a static permittivity of 19 to 23 by axis. Each of two sites of O had its own search through the charges. The numbers here are for the site O2, on which the defect costs least in r²SCAN, to within 0.05 eV, at a charge of 0.", "VASP then relaxed the perfect cell and three of the defect's structures in DD-RSH-CAM, on the same lattice. The perfect cell's atoms moved by up to 0.04 Å, which gained 0.07 eV, and the defect's structures were given the same moves beforehand. The valence-band top is the perfect cell's highest level, moved by r²SCAN's step from its k-point to the true top, and the gap of 7.0 eV is DD-RSH-CAM's by our DFT code. These values leave out spin–orbit coupling, which hardly changes the ground state's gap. DD-RSH-CAM's share of exact exchange falls from 100% at short range to 21% at long range, which is the inverse of the crystal's electronic permittivity, and is half way between at 0.3 Å. Where a band edge is made of d levels whose shell isn't full, DD-RSH-CAM's gap can be far too wide: by 1 to 3 eV in the monoxides from MnO to NiO (Liu et al., 2020, J. Phys.: Condens. Matter 32, 015502). In our tests it is 0.7 eV too wide in TiO₂, whose shell is empty, and in LiCoO₂, whose cobalt has no moment, it is 6.5 eV where HSE06 gives 4.2.", "With r²SCAN, VASP also relaxed the states that are stable or nearly so in a larger supercell, of 192 atoms whose images lie 14.2 Å apart, and corrected them likewise. That changed their energies by 0.00 eV at +1, −0.01 eV at 0 and −0.03 eV at −1. DD-RSH-CAM wasn't run in that cell, and its energies at those charges are given the same changes.", "As the Fermi level rises through the gap, the defect's charge goes from +1 to −1. (+1/−1) lies 6.38 eV above the valence-band top and 0.62 eV below the conduction-band bottom. It takes more than one electron at once, but there the charge 0 lies 0.00 eV higher, so near that a negative U isn't shown.", "Counting from the valence-band top, the study from r²SCAN's energies, in HSE06's gap of 6.0 eV, has (+1/0) at 5.56 eV; (0/−1) unsettled at 5.65 eV. That puts (+1/0) 0.41 eV below HSE06's conduction-band bottom. That study's energy at a charge of 0 isn't plain r²SCAN's, whose self-interaction tends to spread a carrier. The trapped electron's energy is taken from its orbital, as calculated in the same structure without that carrier. Not all of that study's levels are settled.", "At a charge of +1, it has 3 Hf at 2.15 to 2.30 Å and 1 O at 2.46 Å, where O had 3 Hf at 2.04 to 2.15 Å and 1 O at 2.51 Å. At a charge of −1, it has 3 Hf at 2.12 to 2.37 Å and 4 O at 2.50 to 2.58 Å, where O had 3 Hf at 2.04 to 2.15 Å and 2 O at 2.51 to 2.72 Å, and lies 0.5 Å off the site.", "The defect's own relaxation in DD-RSH-CAM gained 0.01 eV at +1, 0.02 eV at 0 and 0.03 eV at −1. With self-interaction taken out, the study in r²SCAN traps an electron 0.41 eV from the conduction-band bottom, at a charge of 0. Methods can differ by half an eV or more on such a carrier, even on one structure.", "The following capture's numbers are only for information, and aren't settled, since one of its two states isn't counted as stable. At a charge of −1 the defect can capture a hole from the valence-band top, which frees 6.38 eV. The atoms then move, by 5.3 amu^½ Å in mass-weighted distance, and give 0.99 eV to phonons, so the emission peaks at 5.39 eV. Of that relaxation, 0.29 eV is the correction for the cell's size, mostly for the ions' polarisation beyond it. The motion and its forces are only those within the cell. By the forces that set off that motion, the phonons' mean energy is 57 meV, and so the Huang–Rhys factor is 17. That makes the band 0.56 eV wide at half its height in the cold, and 0.62 eV at 300 K. The two states' parabolas cross 7.4 eV up, which is the classical barrier to capture without light. Any error in DD-RSH-CAM's gap passes into these energies. This capture is at the level (0/−1), 6.38 eV above the valence-band top and 0.62 eV below the conduction-band bottom. That isn't among the levels above, since the state at a charge of 0 misses being stable by 0.00 eV where it comes nearest. In that state, with one unpaired electron and 64% of the atoms' spin on two Hf, it has 3 Hf at 2.20 to 2.28 Å and 2 O at 2.46 to 2.64 Å, where O had 3 Hf at 2.04 to 2.15 Å and 2 O at 2.51 to 2.72 Å.", "At a charge of −1 the extra electrons spread widely from each of the search's usual starting structures that settled in PBEsol, whose conduction band lies too low. So four distorted starting structures were relaxed again at a k-point where that band lies 0.29 eV higher. The lowest structure that kept those electrons localised was relaxed in r²SCAN at the usual k-point, and kept them there too.", "The levels on the other site are only for information, and are from r²SCAN's energies in the first supercell, counted from HSE06's valence-band top. On O1 it costs 0.41 eV more in mid-gap, and has (+1/−1) at 5.62 eV.", "The remaining notes are on the crystal's structure and ground state.", "The crystal lies 15 meV per atom above another structure of this formula, a measured one (COD 1528988) in space group P2_1/c."]}, "run_times": {"this_property": ["Our DFT code, r²SCAN DFPT permittivity and Born charges with their ground state (24 atoms, 48 k-points, further k-points of its own for the field's response): 28 s on 16 vCPUs (AMD EPYC).", "Our DFT code, RPA@r²SCAN dielectric matrix at one q-point with its ground state (24 atoms, 4 k-points, 1,106 empty bands, 150 eV screening cutoff): 46 s on 16 vCPUs (AMD EPYC).", "Our DFT code, DD-RSH-CAM single point (24 atoms, 18 k-points): 65 s on 16 vCPUs (AMD EPYC).", "Our DFT code, DD-RSH-CAM's screened stand-in single point with band energies (24 atoms, 18 k-points, bands at 8 k-points): 2.7 min on 16 vCPUs (AMD EPYC).", "Our DFT code, r²SCAN single point (24 atoms, 48 k-points): 27 s on 4 vCPUs (AMD EPYC 7R43).", "Our DFT code, HSE06 single point with band energies (24 atoms, 18 k-points, bands at 8 k-points): 4.3 min on 16 vCPUs (Intel Xeon).", "Our DFT code, r²SCAN single point with band energies (24 atoms, 64 k-points, bands at 4 k-points): 20 s on 4 vCPUs (AMD EPYC).", "Our DFT code, r²SCAN DFPT Γ-point phonons, permittivity and Born charges with their ground state (24 atoms, 48 k-points, further k-points of its own for the field's response): 2.5 min on 4 vCPUs (AMD EPYC 9R05).", "pydefect, finite-size charge corrections, 47 runs: 2 to 5 s each on 4 vCPUs, summing to 2.2 min.", "Its runs, timed or not, include those on the perfect crystal, and the semilocal search for the defect's structures."]}}